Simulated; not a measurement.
{"formula": "YRh3Ge2", "space_group": "P6/mmm", "property": "plasma frequency and Fermi velocity", "method": {"name": "r²SCAN", "program": "The DFT code and BoltzTraP2 26.3.1", "known_error": "In our tests on 28 metals, its plasma frequencies missed the measured ones by 13% in the median and were mostly too high, most of all in the magnets Fe and FeSn, at 1.7 and 2.6 times the measured."}, "notes": ["BoltzTraP2 interpolated the bands from 14080 irreducible k-points. The sums over the Fermi surface are at 300 K, without spin–orbit coupling. The plasma frequency is Drude's, unscreened. All electrons are taken to have one mean free path λ, which isn't calculated. Correlations that make electrons heavier are left out."], "values": {"plasma_frequency_eV": 5.0, "rms_fermi_velocity_1e5_m_per_s": 8.15, "resistivity_times_mean_free_path_1e-16_ohm_m2": 17.3, "lowest_plasma_frequency_eV": 2.68, "highest_plasma_frequency_eV": 7.79, "resistivity_times_mean_free_path_along_best_axis_1e-16_ohm_m2": 7.73, "resistivity_times_mean_free_path_along_worst_axis_1e-16_ohm_m2": 45.5}, "structure": {"cell": {"a": 5.56, "c": 3.76}, "sites": [["Y", "1a", 0, 0, 0], ["Rh", "3g", 0.5, 0, 0.5], ["Ge", "2c", "1/3", "2/3", 0]], "relaxed_in": "r²SCAN", "starting_structure": "a calculated one from the Open Quantum Materials Database"}, "ground_state": {"method": "r²SCAN", "program": "dft", "energy_above_hull_meV_per_atom": 25, "magnetic_order": "none"}, "notes_on_the_results": {"notes": ["The plasma frequency is 2.68 eV in the ab plane and 7.79 along c, with a root mean square of 5.00. On their own k-mesh, these sums have 0.24 states per eV and atom at the Fermi level.", "The resistivity times λ is 45.5 × 10⁻¹⁶ Ω m² in the ab plane and 7.73 along c, with a harmonic mean of 17.3.", "The remaining notes are on the crystal's structure and ground state.", "The crystal lies 25 meV per atom above another structure of this formula, one built by analogy with a form of YRh₃Si₂, in space group Imma."]}, "run_times": {"this_property": ["r²SCAN single point with band energies, 8 runs (6 atoms, 539 k-points): from 8 s (bands at 84 k-points) to 27 s (bands at 320 k-points) on 4 vCPUs, summing to 2.7 min.", "r²SCAN single point with band energies, 15 runs (6 atoms, 539 k-points): from 7 s (bands at 429 k-points) to 36 s (bands at 2,012 k-points) on 16 vCPUs, summing to 3.9 min.", "BoltzTraP2, band interpolation and Boltzmann transport, 5 runs (6 atoms, 4 bands): from 6 s (429 irreducible k-points) to 58 s (2,700 irreducible k-points) on 4 vCPUs (AMD EPYC), summing to 91 s.", "BoltzTraP2, band interpolation and Boltzmann transport, 2 runs (6 atoms, 4 bands): 4.5 min (7,000 irreducible k-points) and 21 min (14,080 irreducible k-points) on 32 vCPUs.", "Together these used 15 vCPU-hours."]}}